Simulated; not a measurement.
{"material": "P-3m1 Sb₂Te(0001) on I4/mcm Fe₂B(001)", "family": "joints between two conductors", "design": {"substrate": "Fe2B", "film": "Sb2Te", "fit": 1}, "method": "One abrupt interface between two stoichiometric slabs in vacuum, at 0 K, with the film strained to the substrate. Indices are on the axes of each space group's standard setting. Each crystal was relaxed beforehand in r²SCAN+rVV10 in VASP. The learned potential PET-MAD ranked its faces and endings, and with D3 chose the arrangement, and but for magnetic metals and some other magnets set the film's thinning and inner displacements and each slab's far face, which DFT holds as they are. r²SCAN+rVV10 in our DFT code (PAW, 480 eV, dipole correction) relaxed up to 6 Å on each side of the interface, and the same atoms of each slab alone, for up to three pairs of endings. The values are those of the pair with the highest work of separation less the cost of its two cuts, which is the potential's less what the bare slabs gain in DFT.", "check_against_measurements": {"summary": "The works were compared with published values for 30 pairs. The 6 pairs of solid elements, whose values rest on estimated surface energies, were 0.27 J/m² off (root mean square), but the 24 of a metal on a carbide, nitride or boride, mostly measured as liquid drops and then raised by 28% (the median by which the solid metals' calculated surface energies exceed their liquids' measured surface tensions), were 1.3 J/m² too high on average, and their differences hardly beat predicting none (1.15 against 1.26 J/m²). The work functions of 41 faces, nearly all of elements, were 0.31 eV off, and 0.11 eV too low on average. Works between other compounds, and the distance, are unchecked. About a fifth of the library was added after this comparison: most of its magnets, ordered alloys and semimetals, every crystal of over 24 atoms, and those with Pr, Nd or a noble gas.", "properties": {"work of separation": {"bar": "missed, with an error in a change of 1.18 J/m², against a bar of 0.45 and 1.44 for predicting no change", "least_change_taken_as_resolved": "1.45 J/m²"}, "contact potential": {"bar": "missed, with an error in a change of 0.41 eV, against a bar of 0.30 and 0.82 for predicting no change", "least_change_taken_as_resolved": "0.45 eV"}}}, "warnings": ["Nothing tests how far the two crystals would react in time, or whether this interface could be grown. Other faces, endings or oxygen contents can give very different values."], "caution": "Some of these results are doubtful; see the notes after them.", "substrate": {"formula": "Fe2B", "space_group": "I4/mcm", "lattice_lengths_A": [5.081, 5.081, 4.226], "face": "(001)", "cells_in_the_ending": 1, "outer_planes_before_relaxing": "Fe₄, B₂ at 1.1 Å, Fe₄ at 2.1 Å", "on_the_relaxed_bare_face": "each element's outermost atom lies at a depth of 0.0 Å for Fe and 1.1 Å for B", "bare_work_function_eV": 4.76}, "film": {"formula": "Sb2Te", "space_group": "P-3m1", "lattice_lengths_A": [4.316, 4.316, 17.768], "face": "(0001)", "cells_in_the_ending": 1, "outer_planes_before_relaxing": "Te, Sb at 1.7 Å", "on_the_relaxed_bare_face": "each element's outermost atom lies at a depth of 0.0 Å for Te and 1.7 Å for Sb", "note": "The lattice lengths are the unstrained crystal's, and the bare levels the strained film's.", "bare_work_function_eV": 4.22}, "fit": "5 cells of Sb₂Te(0001) on 3 of Fe₂B(001), with [1-100] along [1-10], in 77.4 Å² and 153 atoms; the film is strained by −0.1% and −3.9% in the plane and +3.3% along its normal", "values": {"work_of_separation_J_per_m2": 1.86, "shortest_distance_across_A": 2.6, "contact_potential_eV": -0.54}, "standard_errors": {}, "definitions": {"work_of_separation_J_per_m2": "The energy to part the interface into two relaxed slabs, with the film still strained.", "shortest_distance_across_A": "The shortest distance between an atom of the substrate and one of the film.", "contact_potential_eV": "The film's work function less the substrate's, on the bare faces that join."}, "search": ["the learned potential PET-MAD, with D3's dispersion, relaxed 48 placings of 6 pairs of endings, and has a work of separation of 3.12 J/m² for this one", "Fe₂B ends, before relaxing and in one cell of its face, in Fe₄, B₂ at 1.1 Å, Fe₄ at 2.1 Å", "Sb₂Te ends, before relaxing and in one cell of its face, in Te, Sb at 1.7 Å", "the potential has no spin, and was given Cr in place of Fe", "in the search, ferromagnetic Fe₂B kept its bulk's structure throughout"], "other_endings": ["in the same DFT with Sb₂Te ending in Sb, Sb at 1.5 Å, which ranks 0.11 J/m² behind: contact potential −0.57 eV and work of separation 1.75 J/m², with a bare work function of 4.20 eV for Sb₂Te and Sb–Fe nearest across (its joined cell's furthest atom, of Sb, moved 1.60 Å; less sure, for a rearranged joined cell)", "in the same DFT with Fe₂B ending in B, Fe₄ at 1.1 Å, B₂ at 2.1 Å (the cut goes through a plane of B₂, and leaves it partly filled, with B) and Sb₂Te ending in Sb, Sb at 1.5 Å, which ranks 0.17 J/m² behind: contact potential −1.08 eV and work of separation 1.29 J/m², with a bare work function of 5.27 eV for Fe₂B, a bare work function of 4.20 eV for Sb₂Te and Sb–B nearest across (its joined cell's furthest atom, of B, moved 0.35 Å)"], "bonding": "shortest distance across 2.60 Å (Te–Fe, the film's atom first); contacts within 1.17 times their covalent radii and 0.7 Å of both atoms' shortest: Te–Fe 22.0 per nm² at 2.60–2.88 Å, Sb–Fe 6.5 per nm² at 2.61–3.11 Å", "structure": {"cell_A": [[5.081, 5.081, 0.0], [-10.162, 5.081, 0.0], [0.0, 0.0, 43.2]], "symbols": "B B Fe Fe Fe Fe B B Fe Fe Fe Fe B B Fe Fe Fe Fe B B Fe Fe Fe Fe B B Fe Fe Fe Fe B B Fe Fe Fe Fe B B Fe Fe Fe Fe B B Fe Fe Fe Fe B B Fe Fe Fe Fe B B Fe Fe Fe Fe B B Fe Fe Fe Fe B B Fe Fe Fe Fe B B Fe Fe Fe Fe B B Fe Fe Fe Fe B B Fe Fe Fe Fe B B Fe Fe Fe Fe B B Fe Fe Fe Fe B B Fe Fe Fe Fe Sb Sb Sb Sb Te Sb Te Sb Te Sb Sb Sb Sb Te Sb Te Sb Te Sb Sb Sb Sb Te Sb Te Sb Te Sb Sb Sb Sb Te Sb Te Sb Te Sb Sb Sb Sb Te Sb Te Sb Te", "substrate_atoms": 108, "positions_from_the_learned_potential_A": [[-5.08, 5.08, 6.77], [-2.54, 7.62, 6.77], [-5.93, 3.39, 7.82], [-4.23, 6.77, 7.82], [-3.39, 9.31, 7.82], [-1.69, 5.93, 7.82], [-2.54, 7.62, 8.88], [-5.08, 5.08, 8.88], [-3.39, 5.93, 9.94], [-6.77, 4.23, 9.94], [-0.85, 6.77, 9.94], [-4.23, 8.47, 9.94], [-10.16, 5.08, 10.99], [-2.54, 7.62, 10.99], [-5.93, 3.39, 12.05], [-4.23, 6.77, 12.05], [-3.39, 9.31, 12.05], [-1.69, 5.93, 12.05], [-2.54, 7.62, 13.11], [-10.16, 5.08, 13.11], [-3.39, 5.93, 14.16], [-6.77, 4.23, 14.16], [-0.85, 6.77, 14.16], [-4.23, 8.47, 14.16], [-10.16, 5.08, 15.22], [-2.54, 7.62, 15.22], [-5.93, 3.39, 16.27], [-4.23, 6.77, 16.27], [-3.39, 9.31, 16.27], [-1.69, 5.93, 16.27], [-2.54, 7.62, 17.33], [-10.16, 5.08, 17.33], [-3.39, 5.93, 18.39], [-6.77, 4.23, 18.39], [-0.85, 6.77, 18.39], [-4.23, 8.47, 18.39], [0.0, 0.0, 6.77], [-7.62, 7.62, 6.77], [-5.93, 8.47, 7.82], [0.85, 1.69, 7.82], [1.69, 4.23, 7.82], [-6.77, 5.93, 7.82], [2.54, 2.54, 8.88], [0.0, 0.0, 8.88], [-8.47, 5.93, 9.94], [3.39, 4.23, 9.94], [-5.93, 6.77, 9.94], [0.85, 3.39, 9.94], [0.0, 5.08, 10.99], [2.54, 2.54, 10.99], [-5.93, 8.47, 12.05], [0.85, 1.69, 12.05], [1.69, 4.23, 12.05], [-6.77, 5.93, 12.05], [2.54, 2.54, 13.11], [0.0, 5.08, 13.11], [-8.47, 5.93, 14.16], [3.39, 4.23, 14.16], [-5.93, 6.77, 14.16], [0.85, 3.39, 14.16], [0.0, 5.08, 15.22], [2.54, 2.54, 15.22], [-5.93, 8.47, 16.27], [0.85, 1.69, 16.27], [1.69, 4.23, 16.27], [-6.77, 5.93, 16.27], [-7.62, 7.62, 17.33], [0.0, 5.08, 17.33], [-8.47, 5.93, 18.39], [3.39, 4.23, 18.39], [-5.93, 6.77, 18.39], [0.85, 3.39, 18.39], [0.0, 5.08, 6.77], [-2.54, 2.54, 6.77], [-0.85, 3.39, 7.82], [0.85, 6.77, 7.82], [-3.39, 4.23, 7.82], [-1.69, 0.85, 7.82], [-2.54, 2.54, 8.88], [0.0, 5.08, 8.88], [1.69, 5.93, 9.94], [-1.69, 4.23, 9.94], [-0.85, 1.69, 9.94], [-4.23, 3.39, 9.94], [-5.08, 5.08, 10.99], [-2.54, 2.54, 10.99], [-0.85, 3.39, 12.05], [0.85, 6.77, 12.05], [-3.39, 4.23, 12.05], [-1.69, 0.85, 12.05], [-2.54, 2.54, 13.11], [-5.08, 5.08, 13.11], [1.69, 5.93, 14.16], [-1.69, 4.23, 14.16], [-0.85, 1.69, 14.16], [-4.23, 3.39, 14.16], [-5.08, 5.08, 15.22], [-2.54, 2.54, 15.22], [-0.85, 3.39, 16.27], [0.85, 6.77, 16.27], [-3.39, 4.23, 16.27], [-1.69, 0.85, 16.27], [-2.54, 2.54, 17.33], [-5.08, 5.08, 17.33], [1.69, 5.93, 18.39], [-1.69, 4.23, 18.39], [-0.85, 1.69, 18.39], [-4.23, 3.39, 18.39], [0.8, 4.42, 36.43], [2.52, 6.13, 34.88], [0.18, 6.84, 32.52], [0.87, 4.49, 30.96], [2.54, 6.15, 28.28], [0.18, 6.84, 26.55], [0.86, 4.52, 24.49], [2.68, 6.06, 22.87], [0.68, 6.85, 20.55], [-2.25, 7.46, 36.43], [-5.61, 4.1, 34.88], [-7.95, 4.81, 32.52], [-2.17, 7.54, 30.96], [-5.59, 4.12, 28.28], [-7.95, 4.8, 26.55], [-2.1, 7.65, 24.51], [-4.14, 4.83, 20.6], [-6.92, 5.95, 20.61], [-3.26, 3.4, 36.43], [-1.55, 5.12, 34.88], [-3.89, 5.83, 32.52], [-3.19, 3.48, 30.96], [-1.53, 5.13, 28.28], [-3.89, 5.82, 26.55], [-3.17, 3.49, 24.5], [-1.77, 5.29, 22.73], [-2.58, 7.62, 20.23], [-0.21, 0.35, 36.43], [1.5, 2.07, 34.88], [-0.84, 2.78, 32.52], [-0.14, 0.43, 30.96], [1.52, 2.08, 28.28], [-0.84, 2.77, 26.55], [0.01, 0.49, 24.51], [2.13, 3.9, 20.61], [-0.83, 3.22, 20.54], [-6.31, 6.45, 36.43], [-4.59, 8.16, 34.88], [3.22, 3.79, 32.52], [-6.24, 6.52, 30.96], [-4.58, 8.18, 28.28], [3.23, 3.79, 26.55], [-6.26, 6.49, 24.6], [-4.58, 8.15, 23.07], [-5.08, 10.1, 20.23]], "relaxed_positions_A": [[-5.08, 5.08, 6.77], [-2.54, 7.62, 6.77], [-5.93, 3.39, 7.82], [-4.23, 6.77, 7.82], [-3.39, 9.31, 7.82], [-1.69, 5.93, 7.82], [-2.54, 7.62, 8.88], [-5.08, 5.08, 8.88], [-3.39, 5.93, 9.94], [-6.77, 4.23, 9.94], [-0.85, 6.77, 9.94], [-4.23, 8.47, 9.94], [-10.16, 5.08, 10.99], [-2.54, 7.62, 10.99], [-5.93, 3.39, 12.05], [-4.23, 6.77, 12.05], [-3.39, 9.31, 12.05], [-1.69, 5.93, 12.05], [-2.54, 7.62, 13.11], [-10.16, 5.08, 13.11], [-3.39, 5.93, 14.17], [-6.77, 4.23, 14.16], [-0.86, 6.77, 14.17], [-4.23, 8.47, 14.16], [-10.16, 5.08, 15.24], [-2.54, 7.62, 15.24], [-5.93, 3.4, 16.29], [-4.24, 6.76, 16.28], [-3.39, 9.32, 16.27], [-1.69, 5.93, 16.3], [-2.54, 7.62, 17.26], [-10.16, 5.09, 17.27], [-3.44, 5.96, 18.4], [-6.72, 4.2, 18.42], [-0.89, 6.76, 18.42], [-4.19, 8.52, 18.36], [0.0, 0.0, 6.77], [-7.62, 7.62, 6.77], [-5.93, 8.47, 7.82], [0.85, 1.69, 7.82], [1.69, 4.23, 7.82], [-6.77, 5.93, 7.82], [2.54, 2.54, 8.88], [0.0, 0.0, 8.88], [-8.47, 5.93, 9.94], [3.39, 4.23, 9.94], [-5.93, 6.77, 9.94], [0.85, 3.39, 9.94], [0.0, 5.08, 10.99], [2.54, 2.54, 10.99], [-5.93, 8.47, 12.05], [0.85, 1.69, 12.05], [1.69, 4.23, 12.05], [-6.77, 5.93, 12.05], [2.54, 2.54, 13.11], [0.0, 5.08, 13.11], [-8.47, 5.93, 14.16], [3.39, 4.23, 14.17], [-5.93, 6.77, 14.16], [0.85, 3.39, 14.16], [-0.01, 5.08, 15.22], [2.54, 2.54, 15.24], [-5.94, 8.47, 16.28], [0.85, 1.7, 16.28], [1.68, 4.25, 16.27], [-6.77, 5.92, 16.27], [-7.63, 7.64, 17.27], [-0.03, 5.09, 17.31], [-8.48, 6.0, 18.42], [3.39, 4.19, 18.39], [-5.97, 6.74, 18.36], [0.85, 3.41, 18.34], [0.0, 5.08, 6.77], [-2.54, 2.54, 6.77], [-0.85, 3.39, 7.82], [0.85, 6.77, 7.82], [-3.39, 4.23, 7.82], [-1.69, 0.85, 7.82], [-2.54, 2.54, 8.88], [0.0, 5.08, 8.88], [1.69, 5.93, 9.94], [-1.69, 4.23, 9.94], [-0.85, 1.69, 9.94], [-4.23, 3.39, 9.94], [-5.08, 5.08, 10.99], [-2.54, 2.54, 10.99], [-0.85, 3.39, 12.05], [0.85, 6.77, 12.05], [-3.39, 4.23, 12.05], [-1.69, 0.85, 12.05], [-2.54, 2.54, 13.11], [-5.08, 5.08, 13.11], [1.69, 5.93, 14.16], [-1.69, 4.23, 14.16], [-0.86, 1.68, 14.17], [-4.23, 3.39, 14.16], [-5.08, 5.08, 15.23], [-2.55, 2.53, 15.23], [-0.85, 3.39, 16.27], [0.84, 6.76, 16.28], [-3.39, 4.22, 16.28], [-1.69, 0.85, 16.29], [-2.54, 2.51, 17.28], [-5.07, 5.07, 17.3], [1.63, 5.95, 18.4], [-1.68, 4.16, 18.39], [-0.87, 1.68, 18.42], [-4.18, 3.38, 18.36], [0.84, 4.45, 36.39], [2.55, 6.17, 34.84], [0.21, 6.88, 32.48], [0.91, 4.53, 30.92], [2.57, 6.18, 28.24], [0.21, 6.87, 26.51], [0.92, 4.54, 24.51], [2.67, 6.08, 22.74], [0.65, 6.84, 20.65], [-2.21, 7.5, 36.39], [-5.57, 4.14, 34.84], [-7.92, 4.85, 32.48], [-2.14, 7.58, 30.92], [-5.56, 4.15, 28.24], [-7.92, 4.84, 26.51], [-2.1, 7.71, 24.49], [-4.1, 4.8, 20.65], [-6.88, 5.97, 20.68], [-3.23, 3.43, 36.39], [-1.51, 5.15, 34.84], [-3.85, 5.86, 32.48], [-3.15, 3.51, 30.92], [-1.49, 5.17, 28.24], [-3.85, 5.86, 26.51], [-3.15, 3.53, 24.51], [-1.72, 5.26, 22.61], [-2.64, 7.61, 20.24], [-0.18, 0.39, 36.39], [1.54, 2.1, 34.84], [-0.81, 2.81, 32.48], [-0.11, 0.46, 30.92], [1.56, 2.12, 28.24], [-0.8, 2.81, 26.51], [0.05, 0.5, 24.49], [2.14, 3.86, 20.66], [-0.83, 3.21, 20.66], [-6.28, 6.48, 36.39], [-4.56, 8.2, 34.84], [3.26, 3.83, 32.48], [-6.2, 6.56, 30.92], [-4.54, 8.22, 28.24], [3.26, 3.82, 26.51], [-6.23, 6.52, 24.59], [-4.56, 8.18, 23.02], [-5.1, 10.08, 20.23]], "largest_force_eV_per_A": 0.056}, "notes_on_the_results": {"warnings": ["Sb₂Te has few states at its Fermi level, which its faces, strain or doping can therefore move, and it's calculated without spin–orbit coupling.", "The joined cell has rearranged, moving an atom of Sb in Sb₂Te by 2.6 Å, and another search could end elsewhere."]}, "run_times": ["structure search with the learned potential PET-MAD and D3 (153 atoms): 334 s on 16 vCPUs (AMD EPYC).", "r²SCAN+rVV10 relaxation of a slab in our DFT code, 8 runs (45 to 153 atoms): 39 to 4,158 s each on 16 vCPUs (AMD EPYC, Intel Xeon).", "r²SCAN+rVV10 single point of a slab in our DFT code, 4 runs (108 to 153 atoms): 431 to 827 s each on 60 vCPUs (AMD EPYC, Intel Xeon).", "r²SCAN+rVV10 single point of a slab in our DFT code, 3 runs (45 to 108 atoms): 114 to 545 s each on 16 vCPUs (Intel Xeon)."]}